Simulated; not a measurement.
{"solid": "NbSi2", "about": "A candidate conductor for atomic layer deposition. It was relaxed from a database's structure, with no shaking. No other forms were searched, so this needn't be the lowest or the usual one.", "method": "Plane-wave PAW DFT, with no Hubbard U or spin–orbit coupling. rev-vdW-DF2 made the structures, and the other functionals are single points on those. Each energy had a search for lower electronic states, and is extrapolated to no smearing. optB88-vdW is close kin to rev-vdW-DF2, so their agreement shows little, and RPBE has no dispersion, which leaves layered and molecular crystals strained or unbound. Every functional's thermal terms come from rev-vdW-DF2's harmonic phonons (by phonopy), at a fixed volume, with no electronic, magnetic or configurational entropy. Melting, sublimation and other changes of phase are ignored.", "lab_check": "Against 26 measured enthalpies of formation of silicides and aluminides, the mean absolute error was 0.032 eV an atom (5.9% of the mean size) in rev-vdW-DF2, 0.046 (8.6%) in r²SCAN+rVV10, 0.049 (9.1%) in optB88-vdW and 0.026 (4.8%) in RPBE. In rev-vdW-DF2, 226 differences between them of over 0.1 eV an atom (0.29 on average) were 15% off, and 100% had the right sign. So rev-vdW-DF2 met our pass mark (0.07 eV an atom and 15%, with differences under 50% off and 85% right in sign). Other solids weren't checked.", "formation_in_eV_an_atom": {"from": "solid Nb and solid Si", "static_energy": {"rev-vdW-DF2": -0.519, "r²SCAN+rVV10": -0.56, "optB88-vdW": -0.409, "RPBE": -0.53}, "agreement_on_that": "The methods agree on the sign, and range over 0.15 eV an atom, or 30% of their mean.", "enthalpy_at_298_K": {"rev-vdW-DF2": -0.521, "r²SCAN+rVV10": -0.562, "optB88-vdW": -0.411, "RPBE": -0.532}, "free_energy_at_200_°C": {"rev-vdW-DF2": -0.506, "r²SCAN+rVV10": -0.547, "optB88-vdW": -0.396, "RPBE": -0.517}, "free_energy_at_300_°C": {"rev-vdW-DF2": -0.503, "r²SCAN+rVV10": -0.544, "optB88-vdW": -0.393, "RPBE": -0.514}, "free_energy_at_400_°C": {"rev-vdW-DF2": -0.5, "r²SCAN+rVV10": -0.541, "optB88-vdW": -0.389, "RPBE": -0.511}}, "in_rev-vdW-DF2": {"space_group": "P6_422 (181)", "volume_in_Å³_an_atom": 14.71, "shortest_distances_in_Å": {"Nb–Nb": 3.261, "Nb–Si": 2.62, "Si–Si": 2.572}, "structure": {"cell": {"a_Å": 4.81, "b_Å": 4.81, "c_Å": 6.607, "alpha": 90.0, "beta": 90.0, "gamma": 120.0}, "fractional_positions": "Nb 0.5000 0.5000 0.6667; Nb 0.5000 0.0000 0.0000; Nb 0.0000 0.5000 0.3333; Si 0.6810 0.8405 0.3333; Si 0.8405 0.6810 0.0000; Si 0.8405 0.1595 0.6667; Si 0.3190 0.1595 0.3333; Si 0.1595 0.3190 0.0000; Si 0.1595 0.8405 0.6667"}, "phonons": {"atoms_in_the_supercell": 72, "highest_in_cm⁻¹_with_no_LO–TO_splitting": 397, "zero_point_energy_in_eV_an_atom": 0.049, "entropy_at_298_K_in_J/K_a_mole_of_formula_units": 66.1}}, "relaxed_in_each_other_functional": {"r²SCAN+rVV10": {"volume_changes_by_percent": -1.5}, "optB88-vdW": {"volume_changes_by_percent": 1.4}, "RPBE": {"volume_changes_by_percent": 1.6}}, "run_times": ["rev-vdW-DF2 relaxation of a crystal (9 atoms): 6 s on 16 vCPUs (AMD EPYC).", "rev-vdW-DF2 single point, with a search for lower electronic states (9 atoms): 19 s on 16 vCPUs (AMD EPYC).", "r²SCAN+rVV10 single point, with a search for lower electronic states (9 atoms): 20 s on 16 vCPUs (AMD EPYC).", "optB88-vdW single point, with a search for lower electronic states (9 atoms): 15 s on 16 vCPUs (AMD EPYC).", "RPBE single point, with a search for lower electronic states (9 atoms): 13 s on 16 vCPUs (AMD EPYC).", "rev-vdW-DF2 forces for phonopy's finite displacements, in the DFT code (72 atoms): 561 s on 16 vCPUs (AMD EPYC).", "r²SCAN+rVV10 relaxation of a crystal (9 atoms): 13 s on 16 vCPUs (AMD EPYC).", "optB88-vdW relaxation of a crystal (9 atoms): 9 s on 16 vCPUs (AMD EPYC).", "RPBE relaxation of a crystal (9 atoms): 7 s on 16 vCPUs (AMD EPYC)."]}